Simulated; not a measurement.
{"formula": "SrNi(SeO4)2", "space_group": "R-3", "property": "electric field gradients and quadrupole couplings", "method": {"name": "r²SCAN+U (U = 2.4 eV on Ni)", "program": "our DFT code", "known_error": "In our tests on 74 crystals, none a known magnet or with a U, 83 quadrupole couplings lay typically 10% from the measured ones, but small ones can be far off, and in four salts with nearly degenerate d orbitals Fe's Mössbauer splittings were mostly 1.6 to 3 times too large."}, "notes": ["The gradients are for atoms at rest. Vzz is the tensor's principal value of largest size. A coupling is the size of eQVzz/h, for the isotope's tabulated quadrupole moment Q (Stone, IAEA, INDC(NDS)-0833, 2021). A site's number counts its element's sites in the structure's order.", "The gradient at Ni is less sure than the known error says. In our repeats of gradients over 0.3 × 10²¹ V/m² that passed our other checks, our DFT code's and VASP's sizes differed by over a quarter at 17 of 48 sites of Ni and 12 of 44 of Ir, against 4% of all others.", "The gradients are those of the magnetic state, whose order, uneven filling of the orbitals or slight distortion can give a site a gradient or an asymmetry that the structure's symmetry forbids. Where it makes a site's atoms differ, the largest is given. An NQR line leaves out the hyperfine field of that order, which would split it.", "The remaining notes are on the crystal's structure and ground state.", "In our tests on oxides of divalent Mn or Ni, the gap in r²SCAN with a U was mostly too narrow, by up to 1.8 eV.", "r²SCAN+U can choose the wrong magnetic order, or give one to a crystal that really has none."], "caution": "The crystal's structure or ground state is in some doubt; see the notes after the results.", "structure": {"cell": {"a": 4.925, "c": 21.7}, "sites": [["Sr", "3a", 0, 0, 0], ["Ni", "3b", 0, 0, 0.5], ["Se", "6c", 0, 0, 0.244], ["O", "6c", 0, 0, 0.32], ["O", "18f", 0.0028, 0.3239, 0.2234]], "relaxed_in": "r²SCAN+U (U = 2.4 eV on Ni)", "starting_structure": "a calculated one from the Alexandria database"}, "values": {"sites": {"Sr": {"Vzz_1e21_V_per_m2": 1.92, "asymmetry": 0.0, "isotope": "87Sr", "quadrupole_coupling_size_MHz": 14.1, "highest_NQR_line_MHz": 2.35}, "Ni": {"Vzz_1e21_V_per_m2": -0.69, "asymmetry": 0.0, "isotope": "61Ni", "quadrupole_coupling_size_MHz": 2.7, "highest_NQR_line_MHz": 1.35}, "Se": {"Vzz_1e21_V_per_m2": -1.15, "asymmetry": 0.0}, "O1": {"Vzz_1e21_V_per_m2": 16.2, "asymmetry": 0.0, "Vzz_axis": "along c (towards a neighbouring Se)", "isotope": "17O", "quadrupole_coupling_size_MHz": 10.0, "highest_NQR_line_MHz": 3.01}, "O2": {"Vzz_1e21_V_per_m2": 17.4, "asymmetry": 0.32, "Vzz_axis": "towards a neighbouring Se", "isotope": "17O", "quadrupole_coupling_size_MHz": 10.8, "highest_NQR_line_MHz": 3.17}}}, "ground_state": {"method": "r²SCAN+U", "program": "our DFT code", "energy_above_hull_meV_per_atom": 48, "magnetic_order": "ferromagnetic", "kind_of_order_is_decided_in_this_method": false}, "notes_on_the_results": {"notes": ["By Löwdin's projections, O1's p orbital along the axis of Vzz holds 1.37 electrons, and the two across it 1.78 each on average; O2's p orbital along the axis of Vzz holds 1.37 electrons, and the two across it 1.80 each on average. These counts move charge from anions to cations, so they compare only between sites with like neighbours, and to about 0.03 electron. In our tests such counts followed large changes of a gradient, but not always those of about 10%.", "The remaining notes are on the crystal's structure and ground state.", "The magnetic order is undecided, since the lowest states are too close to rank with confidence.", "The gap depends on the order: in r²SCAN+U and on the same k-points, another state, with opposed spins and no net moment, has a gap that is 0.06 eV wider."]}, "run_times": {"this_property": ["Our DFT code, r²SCAN+U single point with electric field gradients (12 atoms, 256 k-points, spin-polarised): 14 s on 16 vCPUs (AMD EPYC).", "Our DFT code, r²SCAN+U single point (12 atoms, 256 k-points, spin-polarised): 16 s on 16 vCPUs (AMD EPYC).", "Together these used 8.0 vCPU-minutes."]}}